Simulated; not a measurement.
{"formula": "Ag3SbTe3", "space_group": "R-3", "property": "lattice thermal conductivity", "of": {"temperature_K": 300}, "method": {"name": "the phonons' Boltzmann equation with three-phonon, four-phonon and isotope scattering, and wave-like tunnelling between branches, on forces from r²SCAN+rVV10", "program": "The DFT code, phono3py 4.13 and FourPhonon 1.3, with our own scripts for the force constants", "known_error": "In our tests near 300 K, some in PBEsol, crystals that were too anharmonic for this method or had imaginary modes came out at 0.3 to 4 times the measured value."}, "notes": ["The crystal is taken as perfectly ordered, and any mixing of its elements on one kind of site, as in a solid solution, would usually lower the conductivity, and greatly if their masses differ widely.", "Wavevectors q are in the reciprocal axes of the conventional cell.", "The values leave out spin–orbit coupling.", "The remaining notes are on the crystal's structure and ground state.", "r²SCAN+rVV10 puts Cu's and Ag's filled d levels too high, so such a compound's gap is typically 0.6 to 1.1 eV too narrow, and can close."], "caution": "Some of these results are doubtful; see the notes after them.", "structure": {"cell": {"a": 7.657, "c": 22.46}, "sites": [["Ag", "18f", 0.0087, 0.3643, 0.3655], ["Sb", "6c", 0, 0, 0.1686], ["Te", "18f", 0.0008, 0.68, 0.4273]], "relaxed_in": "r²SCAN+rVV10", "starting_structure": "a calculated one from the Alexandria database"}, "values": {"conductivity_W_per_m_K": null}, "ground_state": {"method": "r²SCAN+rVV10", "program": "dft", "energy_above_hull_meV_per_atom": 36, "magnetic_order": "none"}, "notes_on_the_results": {"notes": ["The conductivity isn't settled, since at 300 K the calculated widths of its phonons are on average 15.0% of their frequencies, counting none as over 100%, and we trust this perturbation theory only up to 8%. The fitted force constants give no imaginary phonon.", "The solution itself came to 0.43 W/(m K), as a mean over directions. That and the figures below may be far off, and count as no values. In our tests, crystals that were too anharmonic mostly came out at 0.4 to 0.9 times their measured conductivities, but CuI at 4 times. The force constants were fitted to the forces in 100 randomly displaced supercells, with Born charges found by perturbation theory with r²SCAN.", "By direction, the solution came to 0.38 W/(m K) in the plane of a and b, and 0.53 along c.", "The heat capacity is 1.50 MJ/(m³ K). In displacements as large as classical thermal motion's, the cubic forces are 28% of the harmonic ones. The strongest bonds set that figure, which says little of a loosely held atom. Over all the modes, most of which carry little heat, the phonons' widths are on average 15.0% of their frequencies. Four-phonon collisions make 22% of the scattering of those that carry the heat.", "Half of the heat is carried by phonons below 22 cm⁻¹, and nine tenths below 98, in a spectrum that reaches 152. Half is carried by free paths of over 2.9 nm, in modes that hold 0.74% of the heat capacity. Half is carried by phonons that are faster than 1.1 km/s, and half by those that live longer than 2.7 ps. These medians follow whichever modes still carry the heat, so more scattering can raise them.", "By frequency, in steps of 20 cm⁻¹ from zero, the shares of the heat are 44, 27, 8, 7, 4 and 5%, with 5% above 120. By branch, counted from the lowest at each wavevector, the first 6 carry 23, 16, 26, 1, 3 and 3%, and the other 36 together 28%.", "These are the 8 modes with the largest shares of the heat on this mesh of 729 wavevectors, each with its number of equivalent wavevectors, its frequency, speed and lifetime, and their joint share: branch 3 at q = (1/9, 0, 0), ×6, 15 cm⁻¹, 2.6 km/s, 11 ps, 8.0%; branch 3 at q = (0, 0, 1/3), ×2, 15 cm⁻¹, 3.0 km/s, 23 ps, 7.1%; branch 1 at q = (1/9, 0, 0), ×6, 7 cm⁻¹, 1.1 km/s, 49 ps, 6.7%; branch 1 at q = (0, 1/9, 1/3), ×6, 11 cm⁻¹, 1.4 km/s, 15 ps, 2.7%; branch 3 at q = (0, 1/9, 1/3), ×6, 22 cm⁻¹, 2.8 km/s, 3.3 ps, 2.2%; branch 3 at q = (1/9, 0, 1/3), ×6, 22 cm⁻¹, 2.7 km/s, 3.1 ps, 2.1%; branch 2 at q = (1/9, 0, 1/3), ×6, 12 cm⁻¹, 1.6 km/s, 7.2 ps, 1.7%; branch 2 at q = (1/9, 0, 0), ×6, 11 cm⁻¹, 1.8 km/s, 4.7 ps, 1.7%. The modes nearest Γ also stand for the longer waves that the mesh misses, so their shares, and those of the lowest frequencies, depend on the mesh. The four-phonon rates are sampled at random, so the lifetime and share of a mode that is scattered mostly that way can be far off.", "It would be 11% higher without four-phonon scattering, the same with one isotope of each element, and the same by relaxation times, which treat every collision as resisting the flow. Tunnelling between modes gives 64% of it, or 0.28 W/(m K), which is left out of the shares of the heat above. Our own correction for the longest sound waves, which phono3py's mesh samples poorly, gives 5% of the conductivity. In grains of 100 nm, whose walls scatter every phonon, it is 0.41 W/(m K), or 95% as much. That includes 0.28 W/(m K) of tunnelling, which was calculated again with the walls' scattering added to the modes' widths. Of the heat in those grains, tunnelling aside, half is carried below 25 cm⁻¹ and nine tenths below 103, and the lowest three branches carry 60%. With tunnelling, the conductivity within such a grain is 0.37 W/(m K) along a, 0.37 along b and 0.50 along c. Tunnelling isn't calculated again for the mean values without four-phonon scattering and with one isotope of each element, but is held at 0.28 W/(m K).", "By the fitted force constants, the lowest optical mode at Γ is 37 cm⁻¹, moving the atoms mostly perpendicular to c, with 74% of its kinetic energy on Ag and 16% on Te; and the lowest mode of the waves that double the cell, at q = (1/2, 0, 1/2), is 20 cm⁻¹, moving the atoms mostly perpendicular to c, with 48% of its kinetic energy on Ag, 26% on Sb and 26% on Te. Under 40 cm⁻¹ the fit can be off by tens of cm⁻¹, and can hide a weak instability. A mode can be low because its atoms are heavy, so these shares needn't show which atom is held most loosely.", "At 300 K its phonons are strongly damped. Heat then also shifts their frequencies, which is left out, and can change the value by a third or more.", "A separate calculation of its harmonic spectrum, by frozen waves, found no imaginary mode at its own wavevectors."]}, "run_times": {"this_property": ["Drawing of randomly displaced supercells: 2 s on 4 vCPUs (AMD EPYC).", "r²SCAN+rVV10 single point, 50 runs: from 11 s (42 atoms, 6 k-points) to 71 s (70 atoms, 6 k-points) on 16 vCPUs, summing to 24 min.", "r²SCAN+rVV10 single point, 54 runs: from 24 s (42 atoms, 6 k-points) to 3.8 min (70 atoms, 6 k-points) on 4 vCPUs, summing to 67 min.", "r²SCAN DFPT permittivity and Born charges with their ground state (14 atoms, 4×4×4 k-mesh, 7×7×7 k-mesh for the density and further k-points of its own for the field's response): 17 s on one H100 GPU.", "phono3py and FourPhonon, phonon Boltzmann transport with three-phonon scattering and randomly sampled four-phonon processes, after a fit of force constants to given forces (14 atoms, 729 three-phonon q-points): 6.5 min on 16 vCPUs (Intel Xeon).", "Together these used 12 vCPU-hours and 17 s of an H100."]}}